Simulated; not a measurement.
{"guest": "S", "face": "W(100)", "about": "S on the face and between the atoms under it. That bears on whether it gathers at the face of a growing film of W, or is buried in it.", "coverage": "1 S atom in the cell, or 1.2 on each nm²", "method": "Plane-wave PAW DFT in VASP 6.6.1, with its usual datasets at 450 eV. rev-vdW-DF2 made the structures, from the proposals of the learned potential PET-MAD. RPBE, BEEF-vdW and r²SCAN+rVV10 are single points on those, with all lengths scaled to each one's own lattice. The face is an ideal one, in a small cell with no other defect, and energies are electronic unless they say otherwise. The slab is W56, 9.4 Å thick with its lowest 16 atoms held, in a cell of 0.81 nm² by 23 Å. Its k-mesh is 3×3 for structures and 4×4 shifted for energies, which are extrapolated from a Gaussian smearing of 0.2 eV, and have a dipole correction. The slab's runs have no spin, and each state was tested for a magnet from one start in rev-vdW-DF2. Against rev-vdW-DF2's, lengths are +0.8% in RPBE, +0.5% in BEEF-vdW, -0.1% in r²SCAN+rVV10. A depth is measured from the surface that a ball of radius 4 Å traces as it rolls over the film's nuclei. An atom is on the face where that is negative, shallow down to 2.15 Å, and deep from there to 4.3 Å.", "search": "PET-MAD relaxed 108 starts of the atom, on the face and under it, and found 10 minima that leave the other atoms on their sites. DFT relaxed the lowest few of each zone, and also started in up to three shallow holes where PET-MAD has no minimum. A zone's state is the lowest that ended there. Any structure in which whole planes of the film had slid was set aside, even if lower, since these values are for the unfaulted film. PET-MAD then tried 65 bands between near minima, and 48 pushes of the atom. A top is the highest saddle that DFT converged on the lowest route that was found between two states, and was followed down on both sides. A route may begin at any site on the face whose depth is less than −0.8 Å, since moves along the face are taken to be easier. A lower state or route may exist, and a hop this near the face needn't have the bulk's barrier. Last, as a test, each buried state with a film atom over 0.6 Å off its clean site was shaken at random, by about 0.08 Å an atom, and relaxed again. One such shake can miss an unstable state.", "known_errors": ["Our check against measurements, mostly quoted ones, had only lone atoms in pure metals, with no halogen and only two on a lattice site. It added the interstitials' zero-point energies. For the deepest H's energy against the enthalpy of solution in the bulk, in 14 cases (H), rev-vdW-DF2 was off by a mean 0.11 eV (24% of their mean size), and by 21% in the changes between them, which met our mark. The first figure is 42% in RPBE, 52% in BEEF-vdW and 23% in r²SCAN+rVV10. For the face's state against the deepest, beside the enthalpy of segregation, in 15 cases (C, S, Si and H), rev-vdW-DF2 was off by a mean 0.29 eV (23% of their mean size), and by 56% in the changes between them, which missed our mark. The first figure is 25% in RPBE, 25% in BEEF-vdW and 30% in r²SCAN+rVV10. Those on a lattice site were off by 0.70 eV (50%) and 0.75 eV (79%), against measurements that we had marked beforehand as weak.", "For the barriers against measured ones, most of which are of diffusion in the bulk and were set beside the inner hop's, in 15 cases (C, H, N and O), rev-vdW-DF2 was off by a mean 0.24 eV (18% of their mean size), and by 34% in the changes between them, which missed our mark. The first figure is 17% in RPBE, 19% in BEEF-vdW and 19% in r²SCAN+rVV10.", "In random samples, the differences between a case's states and tops moved by a mean 0.01 eV (1% of their mean size) and at most 0.10 eV, in 174 cases, with two more k-points each way in rev-vdW-DF2. Lone atoms' formation energies then moved by a mean 0.01 eV (1% of their mean size) and at most 0.14 eV, in 171 cases. The Bader charges' grid wasn't tested.", "Our DFT code, a second code with its own datasets, differed on the energies between states and tops by a mean 0.02 eV (1% of their mean size) and at most 0.14 eV, in 122 cases, and in r²SCAN+rVV10 by a mean 0.02 eV (1% of their mean size) and at most 0.15 eV, in 122 cases. It didn't repeat the formation energies.", "On lattice sites, a larger slab moved those differences in rev-vdW-DF2 by a mean 0.11 eV (13% of their mean size) and at most 0.53 eV, in 18 cases, and the formation energies by a mean 0.09 eV (5% of their mean size) and at most 0.59 eV, in 20 cases.", "Between the atoms, a larger slab moved those differences in rev-vdW-DF2 by a mean 0.08 eV (4% of their mean size) and at most 0.37 eV, in 9 cases, and the formation energies by a mean 0.05 eV (4% of their mean size) and at most 0.20 eV, in 9 cases.", "With three times the starts, on the same potential, 1 of 119 states and 1 of 15 tops were new or over 0.05 eV lower."], "states": {"on the face": {"formation_energy_eV": {"from": "H2S less H2, in the gas", "rev-vdW-DF2": -3.19, "RPBE": -2.63, "BEEF-vdW": -2.98, "r²SCAN+rVV10": -3.19, "range": "0.56 eV, 19% of their mean size", "signs": "agree"}, "in_rev-vdW-DF2": {"depth_Å": -2.0, "height_over_the_clean_face's_outermost_atoms_Å": 1.44, "nearest_neighbours_Å": {"W": [2.52, 2.53, 2.57, 2.57, 3.02]}, "bader_charge_e": -0.92, "largest_move_of_a_film_atom_Å": 0.4, "strain_energy_of_the_film_without_its_guests_on_the_structures_mesh_eV": 0.47, "wavenumbers_cm-1": "200 205 250", "it_and_its_neighbours_Å": "S 0.00 0.00 1.44; W 0.13 -2.08 0.01; W -2.08 0.15 0.01; W 0.12 2.12 0.01; W 2.13 0.14 0.01; W 0.03 0.03 -1.58"}}, "shallow": "No minimum was found that leaves the other atoms on their sites. DFT's starts there ended 2 on the face and 1 deep.", "deep": {"formation_energy_eV": {"from": "H2S less H2, in the gas", "rev-vdW-DF2": 2.65, "RPBE": 3.39, "BEEF-vdW": 3.15, "r²SCAN+rVV10": 3.12, "range": "0.74 eV, 24% of their mean size", "signs": "agree"}, "energy_over_that_on_the_face_eV": {"rev-vdW-DF2": 5.84, "RPBE": 6.02, "BEEF-vdW": 6.13, "r²SCAN+rVV10": 6.3, "range": "0.46 eV, 8% of their mean size", "signs": "agree"}, "in_rev-vdW-DF2": {"depth_Å": 2.18, "height_over_the_clean_face's_outermost_atoms_Å": -2.27, "nearest_neighbours_Å": {"W": [2.26, 2.39, 2.39, 2.39, 2.39, 2.51]}, "bader_charge_e": -1.07, "largest_move_of_a_film_atom_Å": 1.46, "strain_energy_of_the_film_without_its_guests_on_the_structures_mesh_eV": 3.78, "wavenumbers_cm-1": "318 320 464", "it_and_its_neighbours_Å": "S 0.00 0.00 -2.27; W 0.00 0.00 -0.02; W 0.00 -2.26 -3.06; W 2.26 0.00 -3.06; W 0.00 2.26 -3.06; W -2.26 0.00 -3.06; W 0.00 0.00 -4.78"}}}, "barriers": {"rates": "By transition-state theory for one atom, at kT/h over the highest in free energy of the top and the two states, with no tunnelling or count of equivalent paths. Only that atom vibrates, harmonically and as in rev-vdW-DF2, with modes under 50 cm⁻¹ raised to that. At a top it has the two modes across its own motion.", "°C": [200, 300, 400], "from the face to the deep state": {"route": "PET-MAD's route has 3 saddles, of which DFT tried the highest 2. DFT tried the tops of 3 routes.", "inward": {"barrier_eV": {"rev-vdW-DF2": 6.37, "RPBE": 6.49, "BEEF-vdW": 6.59, "r²SCAN+rVV10": 6.93, "range": "0.56 eV, 8% of their mean size"}, "rev-vdW-DF2_zero_point_change_to_the_top_eV": 0.01, "rev-vdW-DF2_prefactor_at_300_°C_per_s": "2.5e+12", "log10_rate_constant_per_s": {"rev-vdW-DF2": [-55.5, -43.7, -35.3], "RPBE": [-56.8, -44.7, -36.2], "BEEF-vdW": [-57.8, -45.6, -37.0], "r²SCAN+rVV10": [-61.4, -48.6, -39.5], "range": [5.9, 4.9, 4.2]}}, "outward": {"no_single_barrier_or_rate": "On PET-MAD the route passes a minimum 4.0 eV under this state, at a depth of -1.7 Å, from which it has to climb 1.0 eV. If it is that deep, it would hold the atom, and the top's height wouldn't give the time that this way takes.", "top_over_this_state_eV": {"rev-vdW-DF2": 0.53, "RPBE": 0.46, "BEEF-vdW": 0.46, "r²SCAN+rVV10": 0.62, "range": "0.16 eV, 31% of their mean size"}}, "top_in_rev-vdW-DF2": {"depth_Å": 1.23, "height_over_the_clean_face's_outermost_atoms_Å": -1.79, "nearest_neighbours_Å": {"W": [2.26, 2.34, 2.35, 2.37, 2.68, 2.71]}, "bader_charge_e": -1.0, "largest_move_of_a_film_atom_Å": 1.74, "strain_energy_of_the_film_without_its_guests_on_the_structures_mesh_eV": 4.14, "wavenumbers_cm-1": "291 465", "it_and_its_neighbours_Å": "S 0.00 0.00 -1.79; W -0.60 1.61 -0.31; W -0.35 -1.90 -3.10; W 1.91 0.39 -3.10; W -0.34 -1.61 -0.08; W 1.97 0.36 -0.01; W 1.94 -1.88 -1.48"}, "minima_on_its_two_sides_in_rev-vdW-DF2": {"outer": {"is": "on the face", "depth_Å": -0.36, "eV_against_the_top_on_the_structures_mesh": -1.44}, "inner": {"is": "with one of the film's atoms moved by over 1.5 Å", "depth_Å": 1.71, "eV_against_the_top_on_the_structures_mesh": -0.23}}}}, "notes_on_the_results": {"doubts": ["The deep state has one of the film's atoms 1.5 Å off its site, so its energy includes that rearrangement."]}, "run_times": ["rev-vdW-DF2 single points on a crystal at several volumes in VASP (1 atoms): 403 s on 16 vCPUs (AMD EPYC).", "RPBE single points on a crystal at several volumes in VASP (1 atoms): 21 s on 16 vCPUs (AMD EPYC).", "BEEF-vdW single points on a crystal at several volumes in VASP (1 atoms): 228 s on 16 vCPUs (Intel Xeon).", "r²SCAN+rVV10 single points on a crystal at several volumes in VASP (1 atoms): 94 s on 16 vCPUs (AMD EPYC).", "a search with the learned potential PET-MAD, 5 runs (56 to 57 atoms): 24 to 3,440 s each on 16 vCPUs (AMD EPYC, Intel Xeon).", "rev-vdW-DF2 relaxation of a slab in VASP, with the learned potential PET-MAD choosing the steps, 15 runs (56 to 57 atoms): 990 to 6,514 s each on 16 vCPUs (AMD EPYC, Intel Xeon).", "rev-vdW-DF2 single point on a slab in VASP, with Bader's charges by critic2, 4 runs (56 to 57 atoms): 734 to 1,135 s each on 16 vCPUs (AMD EPYC, Intel Xeon).", "RPBE, BEEF-vdW and r²SCAN+rVV10 single points on a slab in VASP, 4 runs (56 to 57 atoms): 4,369 to 5,602 s each on 16 vCPUs (AMD EPYC).", "rev-vdW-DF2 test for spin in VASP (56 atoms): 2,403 s on 16 vCPUs (AMD EPYC).", "rev-vdW-DF2 test for spin, force constants of a guest, and single point without it in VASP, 3 runs (57 atoms): 4,169 to 4,514 s each on 16 vCPUs (AMD EPYC, Intel Xeon).", "rev-vdW-DF2 search for a saddle in VASP, with the learned potential PET-MAD choosing the steps, 4 runs (57 atoms): 2,742 to 6,212 s each on 16 vCPUs (AMD EPYC).", "rev-vdW-DF2 band between two minima in VASP, with the learned potential PET-MAD choosing the steps, 2 runs (57 atoms): 6,640 to 28,659 s each on 32 vCPUs (AMD EPYC, Intel Xeon).", "rev-vdW-DF2 relaxations from a saddle's two sides in VASP, with the learned potential PET-MAD choosing the steps (57 atoms): 8,057 s on 16 vCPUs (AMD EPYC).", "rev-vdW-DF2 relaxation of a molecule, and its single points in four functionals, in VASP, 2 runs (2 to 3 atoms): 132 to 206 s each on 16 vCPUs (AMD EPYC)."]}